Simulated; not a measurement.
{"formula": "Ag2Ga2TeSe3", "space_group": "C2", "property": "point defect", "of": {"defect": "Si on Ga's site"}, "method": {"name": "DD-RSH-CAM supercell at one k-point, with the atoms held where r²SCAN+rVV10 left them after a search in PBEsol, and corrected for its size", "program": "VASP 6.6.1, with our DFT code for the band gap and the permittivities, and pydefect 0.10.1 for the correction", "known_error": "Seventeen donors' levels were 0.19 eV from measured ones on average, but the six deeper than 0.1 eV were 0.4 off and the worst 1.7."}, "notes": ["Charges from +1 to −1 were calculated, in a supercell of 48 atoms whose images lie 11.1 Å apart. There, at one mean-value k-point, away from Γ, VASP relaxed ten defect structures with PBEsol, and then, with r²SCAN+rVV10, the best at each charge that the defect held. A relaxation stops, often at its first step in the second functional, once it is predicted to gain under 4 meV more in the first or 8 meV in the second, and that gain is counted. One that runs out of steps may have up to 50 meV left. The size correction (after Kumagai and Oba) uses a static permittivity of 10.8 to 11.1 by axis.", "Only the nearest neighbours are listed, so longer bonds may be left out.", "A shallow level's depth isn't the hybrid's own, since the model takes its mass and permittivity from the study in r²SCAN.", "The remaining notes are on the crystal's structure and ground state.", "r²SCAN+rVV10 puts Cu's and Ag's filled d levels too high, so such a compound's gap is typically 0.6 to 1.1 eV too narrow, and can close."], "values": {"host_band_gap_eV": 1.75, "stable_charges": [1, 0], "transition_levels": [{"charges": "+1/0", "above_valence_band_eV": 1.74, "below_conduction_band_eV": 0.01, "kind": "shallow donor"}]}, "structure": {"cell": {"a": 12.629, "b": 6.01, "c": 6.144, "beta": 117.71}, "sites": [["Ag", "4c", 0.1343, 0, 0.8754], ["Ga", "4c", 0.1276, 0.4748, 0.3867], ["Te", "2a", 0, 0.7146, 0], ["Se", "2b", 0, 0.2561, 0.5], ["Se", "4c", 0.251, 0.2306, 0.286]], "relaxed_in": "r²SCAN+rVV10", "starting_structure": "a calculated one from the Materials Project"}, "ground_state": {"method": "r²SCAN+rVV10", "program": "our DFT code", "energy_above_hull_meV_per_atom": 12, "magnetic_order": "none"}, "notes_on_the_results": {"notes": ["VASP then ran DD-RSH-CAM on three of the defect's structures and on the perfect cell, with the atoms held. Those are the states that were stable in r²SCAN or might become so, and the hybrid hasn't tested any other charge. The valence-band top is the perfect cell's highest level, moved by r²SCAN's step from its k-point to the true top, and the gap of 1.8 eV is DD-RSH-CAM's by our DFT code. These values leave out spin–orbit coupling, which narrows the ground state's gap by 0.07 eV. DD-RSH-CAM's share of exact exchange falls from 100% at short range to 12% at long range, which is the inverse of the crystal's electronic permittivity, and is half way between at 0.4 Å.", "As the Fermi level rises through the gap, the defect's charge goes from +1 to 0. (+1/0) is shallow: no deeper state of its electron was found, and a hydrogen-like model with a calculated band mass of 0.11 free-electron masses binds it by roughly 0.013 eV. No negative state was found to be stable in the gap (though the crossing (+1/−1) lies only 0.16 eV inside the conduction band).", "Counting from the valence-band top, the study from r²SCAN+rVV10's energies, in HSE06's gap of 1.4 eV, has (+1/0) shallow, about 0.013 eV from the conduction-band bottom by a hydrogen-like model.", "At a charge of +1, it has 3 Se at 2.31 Å and 1 Te at 2.52 Å, where Ga had 3 Se at 2.42 Å and 1 Te at 2.60 Å."]}, "run_times": {"this_property": ["Our DFT code, r²SCAN DFPT permittivity and Born charges with their ground state (8 atoms, 120 k-points, 7×7×7 k-mesh for the density and further k-points of its own for the field's response): 8.1 min on 4 vCPUs (AMD EPYC).", "Our DFT code, RPA@r²SCAN dielectric matrix at one q-point with its ground state (8 atoms, 4 k-points, 861 empty bands, 150 eV screening cutoff): 16 s on 16 vCPUs (AMD EPYC).", "Our DFT code, DD-RSH-CAM single point (8 atoms, 75 k-points): 1.7 min on 16 vCPUs (AMD EPYC).", "Our DFT code, DD-RSH-CAM's screened stand-in single point with band energies (8 atoms, 75 k-points, bands at 2 k-points): 2.2 min on 16 vCPUs (AMD EPYC).", "Our DFT code, r²SCAN single point, 2 runs (8 atoms): 11 s (48 k-points) and 19 s (200 k-points) on 4 vCPUs.", "Our DFT code, r²SCAN single point with band energies, 3 runs (8 atoms): from 8 s (120 k-points, bands at 5 k-points) to 81 s (120 k-points, bands at 194 k-points) on 4 vCPUs, summing to 1.7 min.", "Our DFT code, HSE06 single point with band energies (8 atoms, 75 k-points, bands at 2 k-points): 1.7 min on 16 vCPUs (AMD EPYC).", "Our DFT code, r²SCAN DFPT Γ-point phonons, permittivity and Born charges with their ground state (8 atoms, 120 k-points, 7×7×7 k-mesh for the density and further k-points of its own for the field's response): 2.9 min on 16 vCPUs (AMD EPYC).", "pydefect, finite-size charge corrections, 13 runs: 2 s each on 4 vCPUs, summing to 26 s.", "Its runs, timed or not, include those on the perfect crystal, and the semilocal search for the defect's structures."]}}